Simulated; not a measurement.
{"formula": "FrAsBrF3", "space_group": "C2/m", "property": "electric field gradients and quadrupole couplings", "method": {"name": "r²SCAN", "program": "dft", "known_error": "In our tests on 74 crystals, 83 quadrupole couplings of various elements lay typically 10% from the measured ones, and within 25% four times in five, though small ones can be far off."}, "notes": ["The gradients are for atoms at rest. Vzz is the tensor's principal value of largest size. A coupling is the size of eQVzz/h, for the isotope's tabulated quadrupole moment Q (Stone, IAEA, INDC(NDS)-0833, 2021). A site's number counts its element's sites in the structure's order.", "We haven't compared a gradient at Fr with measurement, so the known error doesn't cover it.", "The values leave out spin–orbit coupling.", "The remaining notes are on the crystal's structure and ground state.", "Nearly all the compounds of Fr from which the hull is built are copies of like elements' compounds, so a missing competing phase is likelier than usual.", "The gap of a halide in r²SCAN is typically 25 to 35% too narrow, by our tests."], "caution": "Some of these results are doubtful; see the notes after them.", "structure": {"cell": {"a": 14.919, "b": 5.255, "c": 8.776, "beta": 120.56}, "sites": [["Fr", "4i", 0.0725, 0, 0.3274], ["As", "4i", 0.2993, 0, 0.8948], ["Br", "4i", 0.3486, 0, 0.2856], ["F", "4i", 0.2986, 0, 0.6901], ["F", "8j", 0.1047, 0.2619, 0.0234]], "relaxed_in": "r²SCAN", "starting_structure": "a guess, made by putting other elements into another crystal's structure, with its cell estimated from like compounds, by learned potentials and a fit to DFT's volumes"}, "values": {"sites": {"Fr": {"Vzz_1e21_V_per_m2": -8.78, "asymmetry": 0.96}, "As": {"Vzz_1e21_V_per_m2": -25.0, "asymmetry": 0.05, "isotope": "75As", "quadrupole_coupling_size_MHz": 188, "highest_NQR_line_MHz": 94.1}, "Br": {"Vzz_1e21_V_per_m2": -6.63, "asymmetry": 0.01, "Vzz_axis": "at 79° to its shortest bond (to As)", "isotope": "79Br", "quadrupole_coupling_size_MHz": 49.5, "highest_NQR_line_MHz": 24.7}, "F1": {"Vzz_1e21_V_per_m2": 14.9, "asymmetry": 0.02}, "F2": {"Vzz_1e21_V_per_m2": 16.1, "asymmetry": 0.08}}}, "ground_state": {"method": "r²SCAN", "program": "dft", "energy_above_hull_meV_per_atom": 0, "magnetic_order": "none"}, "notes_on_the_results": {"notes": ["By Löwdin's projections, Br's p orbital along the axis of Vzz holds 1.92 electrons, and the two across it 1.85 each on average. These counts move charge from anions to cations, so they compare only between sites with like neighbours, and to about 0.03 electron. In our tests an imbalance of under 0.2 electron followed the gradient poorly.", "Where the asymmetry is near 1, Vzz's sign and axis say little.", "The remaining notes are on the crystal's structure and ground state.", "The crystal's relaxation began in space group P-1 with 12 atoms in the primitive cell, and ended within 0.03 Å of the higher symmetry of space group C2/m."]}, "run_times": {"this_property": ["r²SCAN single point with electric field gradients (12 atoms, 160 k-points): 9 s on 16 vCPUs (AMD EPYC).", "r²SCAN single point (12 atoms, 160 k-points): 41 s on 16 vCPUs (Intel Xeon).", "Together these used 13 vCPU-minutes."]}}